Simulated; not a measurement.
{"formula": "Rb3PdH5", "space_group": "P4/mbm", "property": "point defect", "of": {"defect": "interstitial Li"}, "method": {"name": "HSE06 supercell at one k-point, with the atoms held where r²SCAN left them after a search in PBEsol, and corrected for its size", "program": "VASP 6.6.1, with our DFT code for the band gap and the permittivities, and pydefect 0.10.1 for the correction"}, "notes": ["Charges from +1 to −1 were calculated, in a supercell of 54 atoms whose images lie 9.8 Å apart. There, at one mean-value k-point, away from Γ, VASP relaxed eight defect structures with PBEsol, and then, with r²SCAN, the best at each charge that the defect held. A relaxation stops, often at its first step in the second functional, once it is predicted to gain under 4 meV more in the first or 8 meV in the second, and that gain is counted. One that runs out of steps may have up to 50 meV left. The size correction (after Kumagai and Oba) uses a static permittivity of 7.9 to 8.9 by axis.", "A charge more negative than 0 would be unusual for this defect, and isn't counted.", "Only its likeliest places were calculated, so a lower one may have been missed. Only the nearest neighbours are listed, so longer bonds may be left out.", "In such a compound of Pd, HSE06's gap may be too wide as well as too narrow, and the levels' depths err with it.", "The remaining notes are on the crystal's structure and ground state.", "The gap in r²SCAN is typically 20 to 30% too narrow, by our tests."], "caution": "Some of these results are doubtful; see the notes after them.", "structure": {"cell": {"a": 7.727, "c": 6.024}, "sites": [["Rb", "2a", 0, 0, 0], ["Rb", "4h", 0.1841, 0.6841, 0.5], ["Pd", "2d", 0, 0.5, 0], ["H", "2b", 0, 0, 0.5], ["H", "8k", 0.3922, 0.8922, 0.1911]], "relaxed_in": "r²SCAN", "starting_structure": "a measured one, of the deuterated compound, from the Crystallography Open Database"}, "values": {"host_band_gap_eV": 3.8, "stable_charges": [1, 0], "further_charges_may_be_stable": true, "transition_levels": [{"charges": "+1/0", "above_valence_band_eV": 3.12, "below_conduction_band_eV": 0.68}]}, "ground_state": {"method": "r²SCAN", "program": "our DFT code", "energy_above_hull_meV_per_atom": 0, "magnetic_order": "none"}, "notes_on_the_results": {"notes": ["VASP then ran HSE06 on three of the defect's structures and on the perfect cell, with the atoms held. Those are the states that were stable in r²SCAN or might become so, and the hybrid hasn't tested any other charge. The valence-band top is the perfect cell's highest level, moved by r²SCAN's step from its k-point to the true top, and the gap of 3.8 eV is HSE06's by our DFT code.", "As the Fermi level rises through the gap, the defect's charge seems to go from +1 to 0, then −1. (+1/0) lies 3.12 eV above the valence-band top and 0.68 eV below the conduction-band bottom. (0/−1) isn't settled, and came out 3.60 eV above the valence-band top and 0.20 eV below the conduction-band bottom.", "Counting from the valence-band top, the study from r²SCAN's energies, in the same gap, has (+1/0) at 2.37 eV. That study's energy at a charge of 0 isn't plain r²SCAN's, whose self-interaction tends to spread a carrier. The trapped electron's energy is taken from its orbital, as calculated in the same structure without that carrier. Not all of that study's levels are settled.", "At a charge of +1, it has 4 H at 1.88 to 2.06 Å, and 2 H atoms have moved 1.2 to 1.3 Å towards it. At a charge of 0, with one unpaired electron and 58% of the atoms' spin on one Pd, it has 4 H at 1.79 to 2.10 Å, and 2 H atoms have moved 1.1 to 1.2 Å towards it. At a charge of −1, it has 3 H at 1.86 to 2.19 Å, and 3 H atoms have moved 0.9 to 1.2 Å off their sites.", "With self-interaction taken out, the study in r²SCAN traps an electron 1.43 eV from the conduction-band bottom, at a charge of 0. Methods can differ by half an eV or more on such a carrier, even on one structure.", "At a charge of −1 the defect has more electrons than its kind usually holds. The extra electrons may be trapped on the host's atoms beside it, and no run shows whether they would be lower if trapped far away.", "No starting structure put a second electron into the first one's distortion, so a state with two may lie lower than any here, which would deepen its level or add one."], "on_the_method": {"known_error": "This sort of defect wasn't checked systematically, but donors' levels deeper than 0.1 eV were 0.3 eV from measured ones on average, and anion vacancies' 0.5 eV."}}, "run_times": {"this_property": ["Our DFT code, r²SCAN single point (18 atoms, 36 k-points): 14 s on 4 vCPUs (Intel Xeon).", "Our DFT code, HSE06 single point with band energies (18 atoms, 3×3×3 k-mesh, bands at 2 k-points): 23 s on 16 vCPUs (AMD EPYC).", "Our DFT code, r²SCAN single point with band energies (18 atoms, 54 k-points, bands at 4 k-points): 17 s on 4 vCPUs (Intel Xeon).", "Our DFT code, r²SCAN DFPT Γ-point phonons, permittivity and Born charges with their ground state (18 atoms, 36 k-points, further k-points of its own for the field's response): 17 s on 16 vCPUs (AMD EPYC).", "pydefect, finite-size charge corrections, 17 runs: 2 to 3 s each on 4 vCPUs (AMD EPYC), summing to 36 s.", "Its runs, timed or not, include those on the perfect crystal, and the semilocal search for the defect's structures."]}}